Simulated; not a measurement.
{"formula": "KPbMgCl6", "space_group": "P-31c", "property": "effective masses", "method": {"name": "r²SCAN+rVV10 without spin–orbit coupling or phonons, as the bare bands' conductivity masses, averaged over each edge's carriers at 300 K", "program": "The DFT code and BoltzTraP2 26.3.1"}, "notes": ["A carrier's mass is the harmonic mean over directions.", "The distance to the next band is the least at one k-point, among the states within 0.1 eV of the edge.", "The masses are averaged over magnetic domains.", "The moments are held in their order, which a real crystal may have lost at 300 K. Another order, even of nearly the same energy, can halve or double a heavy mass.", "Values are capped at 50 mₑ. A heavier mass is only rough, and the interpolation's noise can make it far too light.", "The remaining notes are on the crystal's structure and ground state.", "r²SCAN+rVV10 can choose the wrong magnetic order, or give one to a crystal that really has none."], "caution": "Some of these results are doubtful; see the notes after them.", "structure": {"cell": {"a": 6.757, "c": 13.187}, "sites": [["K", "2b", 0, 0, 0], ["Pb", "2c", "1/3", "2/3", 0.25], ["Mg", "2d", "2/3", "1/3", 0.25], ["Cl", "12i", 0.023, 0.3811, 0.6372]], "relaxed_in": "r²SCAN+rVV10", "starting_structure": "a calculated one from the Alexandria database"}, "values": {"electron_mass_mₑ": 20, "electron_masses_by_direction_mₑ": {"in the ab plane": 14, "along c": "over 50"}, "electron_density_of_states_mass_mₑ": 11, "effective_density_of_conduction_states_at_300_K_per_cm3": 8.6e+20, "distance_to_the_next_conduction_band_of_its_spin_eV": 0.0, "hole_mass_mₑ": 22, "hole_masses_by_direction_mₑ": {"in the ab plane": 16, "along c": "over 50"}, "hole_density_of_states_mass_mₑ": 14, "effective_density_of_valence_states_at_300_K_per_cm3": 1.3e+21, "distance_to_the_next_valence_band_of_its_spin_eV": 0.0}, "ground_state": {"method": "r²SCAN+rVV10", "program": "dft", "energy_above_hull_meV_per_atom": 74, "magnetic_order": "antiferromagnetic", "kind_of_order_is_decided_in_this_method": false}, "notes_on_the_results": {"notes": ["Electrons: 14.5 mₑ in the ab plane and 110 along c, with a harmonic mean of 20.4. Their density-of-states mass, with all bands and valleys, is 10.6 mₑ. At the edge's own wavevector, the next band of its spin lies 0.01 eV higher. Among the states within 0.1 eV of the edge, that vertical distance falls to zero.", "Holes: 15.5 mₑ in the ab plane and 120 along c, with a harmonic mean of 21.8. Their density-of-states mass, with all bands and valleys, is 14.2 mₑ. At the edge's own wavevector, the next band of its spin lies 0.03 eV lower. Among the states within 0.1 eV of the edge, that vertical distance falls to zero.", "The gap of these bands, 0.33 eV, is well under HSE06's, 0.85, so their edges may be other states than the real ones, or have other shapes.", "The magnetic cell is twice as large as the crystal's primitive cell. That folds the bands, so the next band can be the same one, brought from another wavevector.", "The remaining notes are on the crystal's structure and ground state.", "The magnetic order is undecided, since the lowest states are too close to rank with confidence.", "The gap depends on the order: in r²SCAN+rVV10 and on the same k-points, another state, with a net moment of 1.0 μB per formula unit, has a gap that is 0.14 eV narrower.", "The ground state's band edges weren't searched for again with spin–orbit coupling, so its gap with that may be too wide.", "In r²SCAN+rVV10, a gap as narrow as this crystal's is often half the real one, or less.", "By the formula's charges, its Pb has a partly filled s shell, so in the real crystal those ions may split into two valences, and have no moments. In our tests the lowest forms of BaBiO₃, SrBiO₃ and BiO₂ had two Bi sites and no moments."], "on_the_method": {"known_error": "We have no test on magnets or on bands as narrow as its electrons' and holes', whose masses depend strongly on the functional, and whose real carriers often hop as small polarons."}}, "run_times": {"this_property": ["r²SCAN+rVV10 single point with band energies, 7 runs (36 atoms, 54 k-points, spin-polarised): from 63 s (bands at 1 k-point) to 6.3 min (bands at 160 k-points) on 16 vCPUs, summing to 24 min.", "BoltzTraP2, band interpolation and Boltzmann transport (36 atoms, 8 bands, 72 irreducible k-points): 2 s on 4 vCPUs (Intel Xeon).", "Together these used 6.4 vCPU-hours."]}}